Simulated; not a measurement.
{"formula": "EuNpO4", "space_group": "C2/c", "property": "electric field gradients and quadrupole couplings", "method": {"name": "r²SCAN+U (U = 1 eV on Np)", "program": "dft", "known_error": "In our tests on 74 crystals, none a known magnet or with a U, 83 quadrupole couplings lay typically 10% from the measured ones, but small ones can be far off, and in four salts with nearly degenerate d orbitals Fe's Mössbauer splittings were mostly 1.6 to 3 times too large."}, "notes": ["The gradients are for atoms at rest. Vzz is the tensor's principal value of largest size. A coupling is the size of eQVzz/h, for the isotope's tabulated quadrupole moment Q (Stone, IAEA, INDC(NDS)-0833, 2021). A site's number counts its element's sites in the structure's order.", "Spin–orbit coupling is left out, which can move the gradients at and beside Eu and Np. In our tests it moved some heavy elements' by next to nothing, and Bi's in Bi₂Se₃ by over half.", "The gradients are those of the magnetic state, whose order, uneven filling of the orbitals or slight distortion can give a site a gradient or an asymmetry that the structure's symmetry forbids. Where it makes a site's atoms differ, the largest is given. An NQR line leaves out the hyperfine field of that order, which would split it.", "The remaining notes are on the crystal's structure and ground state.", "r²SCAN puts Eu's filled 4f levels too high, which narrows the gap of a compound of divalent Eu or closes it, and its volume can be 5% too small. It also binds trivalent Eu too weakly, by about 0.6 eV for each Eu atom beyond its usual error, in our test against measurement.", "The ground state's moments on neptunium are the spins alone, without the orbital moments that spin–orbit coupling brings. The real moments on neptunium, and their order, may be quite different, or they may vanish.", "Beside the open 4f shell of trivalent Ce, Eu or Yb, the gap in r²SCAN+U usually opens at the 4f levels, and was 4 to 8 times too narrow in our tests on five oxides.", "With spin–orbit coupling a gap in r²SCAN+U is usually too narrow, so it needn't be nearer the real one than the gap without.", "r²SCAN+U can choose the wrong magnetic order, or give one to a crystal that really has none."], "caution": "Some of these results are doubtful; see the notes after them.", "structure": {"cell": {"a": 11.778, "b": 5.428, "c": 5.466, "beta": 112.93}, "sites": [["Eu", "4e", 0, 0.234, 0.25], ["Np", "4c", 0.25, 0.25, 0], ["O", "8f", 0.1262, 0.4644, 0.0633], ["O", "8f", 0.1332, 0.0285, 0.6367]], "relaxed_in": "r²SCAN+U (U = 1 eV on Np)", "starting_structure": "a guess, made by putting other elements into another crystal's structure, and relaxing or resizing it with learned potentials"}, "values": {"sites": {"Eu": {"Vzz_1e21_V_per_m2": null}, "Np": {"Vzz_1e21_V_per_m2": null}, "O1": {"Vzz_1e21_V_per_m2": 2.05, "asymmetry": 0.34, "Vzz_axis": "towards a neighbouring Np", "isotope": "17O", "quadrupole_coupling_size_MHz": 1.27, "highest_NQR_line_MHz": 0.372}, "O2": {"Vzz_1e21_V_per_m2": -1.25, "asymmetry": 0.96, "Vzz_axis": "at 83° to its shortest bond (to Np)", "isotope": "17O", "quadrupole_coupling_size_MHz": 0.771, "highest_NQR_line_MHz": 0.205}}}, "ground_state": {"method": "r²SCAN+U", "program": "dft", "energy_above_hull_meV_per_atom": 0, "magnetic_order": "ferromagnetic"}, "notes_on_the_results": {"notes": ["In 10²¹ V/m², Vzz comes out as −4.08 (asymmetry 0.34) at Eu. That isn't given as a value, since the f shell isn't half full, and this calculation can't be relied on for which of its orbitals are filled.", "In 10²¹ V/m², Vzz comes out as +47.5 (asymmetry 0.34) at Np. That isn't given as a value, since the f shell may be partly filled, and this calculation can't be relied on for which of its orbitals are filled.", "By Löwdin's projections, O1's p orbital along the axis of Vzz holds 1.51 electrons, and the two across it 1.62 each on average; O2's p orbital along the axis of Vzz holds 1.64 electrons, and the two across it 1.60 each on average. These counts move charge from anions to cations, so they compare only between sites with like neighbours, and to about 0.03 electron. In our tests an imbalance of under 0.2 electron followed the gradient poorly.", "Where the asymmetry is near 1, Vzz's sign and axis say little.", "The remaining notes are on the crystal's structure and ground state.", "Its Eu has a moment of about 6 μB, which marks it as trivalent, or nearly so. The real trivalent ion has no moment in its ground state, since its orbital moment, which is left out here, cancels its spin. r²SCAN+U also puts its one empty majority-spin 4f level at or just above the Fermi level, which closes any real gap or makes it far too narrow.", "The electrons with a U may settle in several states, and this is the lowest that a search found in this cell."]}, "run_times": {"this_property": ["r²SCAN+U single point with electric field gradients (12 atoms, 294 k-points, spin-polarised): 4.2 min on 16 vCPUs (Intel Xeon).", "r²SCAN+U single point (12 atoms, 294 k-points, spin-polarised): 4.9 min on 16 vCPUs (Intel Xeon).", "Together these used 2.4 vCPU-hours."]}}